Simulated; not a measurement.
{"material": "amorphous Si₅₃B₃₆Zr₁₁ oxide", "nominal_atomic_percent": {"B": 12.77, "O": 64.54, "Si": 18.79, "Zr": 3.9}, "how_its_cells_were_made": "The learned potential PET-MAD-S 1.6 cooled 6 melts of about 97 atoms (starting temperature 4100 to 4500 K) at 110 to 120 K/ps, with its pressure corrected to DFT's, to 45% of their starting temperature, and then to 300 K in a few ps. VASP, in r²SCAN+rVV10 without spin, then relaxed each glass's atoms and volume at 0 K. Springs kept the hot anions from pairing. So fast a quench leaves more disorder than a real glass has, and the composition may really crystallise or unmix.", "cell": "Number 2 of 6. One cell's values scatter about the glass's.", "atoms_in_the_cell": {"B": 12, "O": 62, "Si": 18, "Zr": 4}, "structure": {"method": "A learned potential's quench, last relaxed in r²SCAN+rVV10 by our DFT code.", "cubic_cell_side_angstrom": 10.903, "positions_angstrom": {"B": [[3.31, 8.38, 9.08], [4.4, 2.62, 4.73], [10.37, 4.73, 4.48], [4.66, 10.54, 8.99], [10.06, 7.11, 2.86], [10.68, 10.41, 10.07], [6.99, 9.53, 10.7], [7.65, 1.03, 4.72], [0.89, 1.92, 4.3], [7.46, 9.51, 4.14], [8.38, 5.35, 6.01], [0.25, 0.32, 2.54]], "O": [[8.84, 6.49, 3.01], [3.66, 9.68, 8.6], [8.73, 9.22, 4.51], [7.0, 10.8, 4.34], [0.61, 1.18, 1.54], [4.98, 3.9, 8.1], [0.08, 9.91, 2.56], [7.59, 4.28, 5.67], [10.5, 9.32, 10.88], [10.61, 7.31, 7.53], [7.15, 8.9, 9.49], [2.5, 0.44, 6.78], [9.68, 4.13, 3.44], [5.65, 1.64, 1.35], [4.53, 1.63, 3.84], [1.7, 2.56, 3.43], [8.34, 10.47, 7.73], [1.94, 8.27, 0.89], [6.86, 4.78, 9.91], [10.63, 10.44, 6.44], [0.44, 2.85, 9.71], [4.45, 7.86, 1.91], [5.37, 6.52, 7.85], [0.42, 6.92, 10.1], [10.78, 7.48, 3.98], [7.23, 2.17, 4.11], [6.65, 8.81, 0.9], [0.9, 2.19, 5.62], [6.64, 8.61, 3.49], [0.76, 4.98, 4.54], [9.2, 5.68, 9.37], [0.69, 10.36, 9.06], [2.13, 2.93, 7.79], [5.66, 6.38, 5.43], [2.34, 4.7, 9.69], [6.22, 2.28, 9.74], [4.59, 0.27, 10.19], [8.66, 1.11, 5.62], [2.3, 7.92, 8.34], [4.55, 3.96, 10.78], [3.12, 5.9, 0.97], [2.19, 3.45, 1.05], [1.31, 8.57, 5.7], [6.68, 8.62, 6.84], [3.5, 2.7, 5.73], [4.95, 10.3, 2.45], [2.65, 5.83, 6.36], [7.11, 4.53, 3.01], [9.85, 1.7, 7.86], [3.92, 7.88, 10.19], [5.24, 3.73, 4.77], [9.92, 0.63, 10.27], [8.73, 4.77, 0.94], [7.12, 10.9, 10.77], [0.13, 0.83, 3.88], [7.93, 6.38, 6.74], [9.71, 5.31, 5.61], [10.5, 7.28, 1.6], [3.13, 1.09, 1.76], [5.75, 10.69, 8.17], [8.82, 3.06, 9.9], [0.43, 5.01, 8.07]], "Si": [[3.37, 7.49, 0.77], [1.32, 3.85, 8.8], [8.41, 4.58, 10.26], [8.59, 4.98, 2.52], [1.91, 2.12, 1.87], [5.93, 1.08, 10.75], [10.58, 6.32, 8.8], [5.62, 3.78, 9.56], [9.97, 2.03, 9.45], [7.0, 9.65, 8.04], [6.85, 3.71, 4.37], [0.41, 7.99, 0.42], [2.25, 1.99, 6.51], [9.38, 0.47, 6.92], [5.68, 8.88, 2.2], [4.61, 0.94, 2.38], [6.41, 7.03, 6.72], [3.08, 4.5, 0.19]], "Zr": [[1.58, 9.67, 7.46], [4.47, 5.17, 6.6], [0.86, 6.51, 5.95], [10.68, 9.45, 4.54]]}}, "density": {"method": "The volume that VASP's r²SCAN+rVV10 gave after the learned potential's quench.", "known_error": "It was 4% from the measured density (root mean square) in 45 oxide glasses and dense films.", "g_per_cm3": 2.55}, "thermal_conductivity": {"method": "Calculated by the harmonic theory of Allen and Feldman, in r²SCAN+rVV10 without spin, by our plane-wave PAW DFT code. That relaxed the cell's atoms again at its volume, to 0.003 eV/Å, and found its force constants by perturbation theory, at 500 eV and Γ. They were interpolated to 4×4×4 wavevectors, with the long-ranged forces of the Born charges. A mode's diffusivity sums its couplings to the others by the heat flux, and we gave that sum's delta function a Gaussian's standard deviation of 1.6 meV, which is four spacings of the lower half of the modes. The modes have Bose–Einstein statistics, and the structure is frozen at every temperature. Anharmonicity, the long free paths of sound waves, any electrons' heat and a film's interfaces are left out.", "known_error": "It usually reads low, and it failed its check on films. For about 55 bulk oxide glasses at room temperature, it gave a median 0.8 of the measured value, and 0.65 to 1.1 for eight in ten. About a quarter of those were measured as diffusivities, which we multiplied by our own heat capacities. For 19 oxide and nitride films the median was 0.8 too, but that range was 0.5 to 1.6, and it predicted the changes between one laboratory's films no better than assuming none. In–Zn and In–Ga–Zn oxides read 0.45 to 0.75, and no oxide of Hf or Zr could be checked. Other temperatures are nearly unchecked, and the cold values can be much lower still, as Si₃N₄'s was at 100 K.", "at_300_k_w_per_m_k": 0.741, "along_x_y_and_z_at_300_k_w_per_m_k": [0.675, 0.819, 0.729], "by_temperature_w_per_m_k": {"100 K": 0.388, "150 K": 0.523, "200 K": 0.618, "250 K": 0.688, "300 K": 0.741, "400 K": 0.816, "500 K": 0.865, "600 K": 0.899}}, "dielectric_response": {"method": "Perturbation theory in r²SCAN+rVV10 by our DFT code, on a shifted 2×2×2 mesh, with the ions' part from the harmonic modes at Γ. One soft mode can dominate that part in a cell.", "known_error": "These weren't themselves checked against measurements. In 356 oxide cells both constants were a median 2% above those of a method in VASP, whose static constant erred by about 25% against measured oxides. That one was 1.6 to 1.8 times too high for five of nine films with much La or Zr, and only 0.4 to 0.6 of the four highest measured constants, those of Nb₂O₅, SrTa₂O₆, LaLuO₃ and a bismuth borate.", "electronic_dielectric_constant": 2.43, "static_dielectric_constant": 4.93, "mean_born_charges_e": {"B": 2.23, "O": -1.68, "Si": 3.33, "Zr": 4.33}}, "run_times": ["r²SCAN+rVV10 relaxation, perturbation theory with a field and Allen–Feldman sums in our DFT code (96 atoms): 394 s on 16 vCPUs (AMD EPYC)."]}